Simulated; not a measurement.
{"formula": "Rh2MnGe", "space_group": "Fm-3m", "property": "surface energy and work function", "of": {"face": "(1 0 0)", "terminations": ["2 Rh, with MnGe at 1.51 Å beneath it as cut", "MnGe, with 2 Rh at 1.51 Å beneath it as cut"]}, "method": {"name": "r²SCAN on a slab", "program": "dft", "known_error": "In our r²SCAN tests on four faces of Fe and Ni, work functions were 0.25 to 1.0 eV too low, and Fe's mean surface energy matched measurement; other magnets' are untested."}, "notes": ["The slab was started in the crystal's magnetic order, and no other was tried at the face.", "The surface stress is rough: in our test on one face of a metal, it went from 0.8 to 1.9 N/m with the mesh and the thickness.", "The moments are sizes, for each element's outermost atoms, however deep those lie. Each is within a sphere whose radius is about 0.4 of its atom's shortest bond, so a change in that bond at the face changes the value by that alone.", "The cut breaks 22.0 Rh–Ge (2.61 Å), 22.0 Rh–Mn (2.61 Å), 11.0 Mn–Ge (3.02 Å) and 11.0 Rh–Rh (3.02 Å) bonds per nm², for the two new faces together.", "The slab's two sides differ, so its energy and stress are their means, and any pair of numbers is in the order of the terminations.", "The slab is bare and stoichiometric. A learned potential (PET-OMat) chose its cut and starting positions, from which r²SCAN relaxed it, with its middle held. A reconstruction may have been missed, and no other thickness was tried.", "The remaining notes are on the crystal's structure and ground state.", "r²SCAN can give a metal moments that are too large, or that the real one lacks, and can choose the wrong order."], "structure": {"cell": {"a": 6.036}, "sites": [["Rh", "8c", 0.25, 0.25, 0.25], ["Mn", "4a", 0, 0, 0], ["Ge", "4b", 0.5, 0.5, 0.5]], "relaxed_in": "r²SCAN", "starting_structure": "a calculated one from the Materials Project", "slab": {"atoms": 16, "thickness_A": 12.1, "surface_cell": {"a": 4.27, "b": 4.27, "gamma": 90.0}}}, "values": {"mean_surface_energy_J_per_m2": 2.08, "work_function_eV": [4.49, 3.86], "mean_tensile_surface_stress_averaged_over_directions_N_per_m": 3.8, "outer_atoms_move_out_from_slab_middle_A": [{"Rh": -0.13}, {"Mn": 0.1, "Ge": 0.01}], "moment_within_spheres_of_topmost_atoms_μB": [{"Rh": 0.43, "Mn": 3.73}, {"Rh": 0.38, "Mn": 4.19}], "their_moment_within_spheres_in_the_crystal_μB": [{"Rh": 0.55, "Mn": 3.87}, {"Rh": 0.55, "Mn": 3.87}]}, "ground_state": {"method": "r²SCAN", "program": "dft", "energy_above_hull_meV_per_atom": 0, "magnetic_order": "ferromagnetic"}, "notes_on_the_results": {"notes": ["Another cut of this face gives 1.92 J/m²."]}, "run_times": {"this_property": ["The learned potential PET-OMat, first guess at the structure, which DFT may not use (4 atoms): 9 s on 4 vCPUs (Intel Xeon).", "The learned potential PET-OMat, screening and relaxations of candidate slabs, 3 runs (at most 96 atoms): from 22 s (1 face) to 56 s (8 faces) on 16 vCPUs, summing to 1.8 min.", "r²SCAN relaxation in a fixed cell, 5 runs (spin-polarised, cell with vacuum): from 27 s (12 atoms, 81 k-points, 5 steps) to 75 s (32 atoms, 36 k-points, 4 steps) on 16 vCPUs (AMD EPYC), summing to 3.6 min.", "r²SCAN single point, 7 runs (spin-polarised): from 21 s (12 atoms, 169 k-points, cell with vacuum) to 84 s (8 atoms, 1,976 k-points) on 16 vCPUs (AMD EPYC), summing to 6.3 min.", "r²SCAN single point, 3 runs (4 atoms, spin-polarised): from 58 s (3,211 k-points) to 2.0 min (3,627 k-points) on 4 vCPUs, summing to 4.2 min.", "Together these used 3.4 vCPU-hours.", "These runs were for 5 cuts of its faces together."]}}